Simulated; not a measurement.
{"material": "amorphous SiO₂/largely crystalline HfO₂ with an oxide layer of 75% Sm and 25% Ga", "family": "dipole layers between amorphous silica and largely crystalline hafnia", "design": {"dopant": "Sm", "codopant": "Ga", "share": 25}, "added_cations_1e14_per_cm2": {"Ga": 1.81, "Sm": 5.44}, "method": "Learned potentials made this structure. NEP89 quenched the two films, and PET-MAD relaxed them, and then, with every mass set to 25 u, melted the middle of the stack at 5000 K, held it at 3200 K for 4.5 ps, cooled it to 1400 K in 9 ps and then to 100 K, and relaxed it. r²SCAN in our DFT code at 500 eV (PAW, Γ point, dipole correction) then relaxed it for up to 12 steps, towards 0.12 eV/Å. Atoms tagged 0 stayed where the potentials put them, and those tagged 2 moved as one body. The undoped stacks' and crystalline oxides' values were calculated beforehand in our DFT code, with the same PAW files. A threshold shift is the vacuum step of a blank, which is the same stack with a layer of HfO₂, less this stack's. The learned potential is poor for open 4f shells, so it melted Y in place of Sm, and only the DFT relaxation tells the two apart. There Sm is trivalent, with its 4f electrons held in the core, so their levels are left out of the gap.", "check_against_measurements": "This method missed its check: for six elements, differences between mean shifts were 0.32 V off, where 0.25 was allowed and predicting no change gives 0.44. That supports a large change's direction, and not its size. The other quantities are unchecked. No measured shift was compared for Ga. No measured shift was compared for Sm.", "limits": "There is no silicon channel, gate metal or fixed charge, and the layer was put at the interface by hand. The potentials have no explicit long-range electrostatics. PET-MAD's energies favour large dipoles more than r²SCAN's do, so it probably exaggerates differences between layers. The slab's free faces can set its gap. The melt's height is fixed by an assumed volume for each oxide, which the added thickness mostly repeats.", "note": "This is one small glass. Its step scatters from glass to glass by 0.6 to 1.2 V, depending on the layer, so only the mean of many is a prediction. A state's shares are as our DFT code divides it among the atoms, and another division would give other shares.", "caution": "Some of these results are doubtful; see the notes after them.", "zero_of_the_shifts": "The blank only adds HfO₂ to HfO₂, which should shift nothing, yet its vacuum step lies 0.26 ± 0.05 V from that of the stack with no layer, for an unknown cause. So the zero of these shifts is unsure by about that much, and those from the blank were mostly more negative than the measured ones.", "threshold_shift_of_all_cells_V": {"mean": -0.354, "standard_error": 0.072, "cells": 126, "mean_from_the_stack_with_no_layer": -0.102}, "r2SCAN": {"vacuum_step_hafnia_less_silica_eV": -1.165, "slab_gap_eV": 4.337, "highest_filled_state_shares": {"O": 0.95, "Si": 0.0, "Hf": 0.04, "Sm": 0.0, "Ga": 0.0}, "lowest_empty_state_shares": {"O": 0.48, "Si": 0.01, "Hf": 0.35, "Sm": 0.05, "Ga": 0.12}, "threshold_shift_V": 0.249, "largest_force_left_eV_per_angstrom": 0.095, "dopants": {"Ga": {"effective_coordination_number": 3.96, "oxygen_bond_angstrom": 1.855, "share_of_its_oxygens_on_Si": 0.25, "share_of_its_oxygens_on_Hf": 0.62}, "Sm": {"effective_coordination_number": 5.18, "oxygen_bond_angstrom": 2.318, "share_of_its_oxygens_on_Si": 0.6, "share_of_its_oxygens_on_Hf": 0.4}}, "Si_O_Si_bridges": 40, "oxygens_on_one_Si": 16, "O_O_bonds": 0}, "structure_from_the_learned_potentials": {"cell_angstrom": [10.5, 10.5, 29.0], "elements": "O O O O O O O O O O Si O O Si O Si O Si Si Si O O Si O Si Si O O O O O O O O O Si Si Si Si O O O O Si Si Si Si O O O O O O Si O Si Si Si O Si Si O O O Si O O O O O O O O O Hf O O Hf O O O O Hf Hf O Hf Hf O O O O O O O Hf Hf Hf O O O Hf O O O O Hf O O O O O Hf Hf O O O O Hf O O O Hf Hf O O Hf Hf O O O Hf O Hf O O Hf Hf O Hf O Hf O O O Sm Sm O Ga O Ga O Sm O O O O Sm O O Sm O O Sm O", "tags": "11111101011001100110110011000111111010000000110010101101010001010100000021221212222211112112111112211221111222121222221121212211222221111121221111111111111111111111", "positions_angstrom": [[1.122, 4.91, 13.321], [6.778, 0.666, 13.733], [8.362, 9.693, 9.997], [2.789, 1.097, 10.605], [10.004, 5.275, 11.142], [10.155, 7.161, 13.062], [4.453, 9.65, 6.804], [0.264, 10.206, 10.876], [8.537, 1.467, 6.355], [6.56, 0.732, 16.363], [1.824, 7.273, 15.771], [7.376, 3.233, 5.042], [0.946, 4.693, 7.044], [3.741, 1.726, 14.426], [5.452, 0.435, 10.725], [6.876, 3.673, 8.966], [5.668, 2.308, 6.567], [3.996, 0.47, 11.526], [1.964, 2.521, 10.483], [7.638, 4.477, 6.083], [7.62, 4.634, 10.04], [6.998, 2.105, 9.413], [7.037, 1.801, 5.827], [3.736, 7.984, 8.863], [0.126, 0.882, 12.055], [9.857, 10.079, 9.532], [4.227, 7.091, 6.456], [0.634, 2.072, 6.635], [2.06, 8.692, 6.937], [1.755, 6.76, 11.684], [2.827, 2.998, 14.871], [2.599, 7.992, 14.551], [9.02, 0.841, 12.385], [0.575, 2.271, 11.357], [6.075, 8.397, 10.177], [10.15, 5.696, 7.068], [7.557, 8.536, 10.761], [1.544, 3.213, 7.373], [5.978, 0.838, 9.214], [6.539, 0.26, 5.45], [0.088, 8.867, 8.77], [5.784, 6.479, 8.433], [7.687, 3.846, 7.581], [4.573, 2.698, 7.693], [6.622, 1.638, 15.023], [5.003, 7.264, 9.666], [0.469, 8.68, 7.188], [9.09, 5.178, 5.942], [4.663, 6.436, 10.995], [5.279, 3.87, 8.608], [3.665, 9.478, 12.041], [10.352, 9.984, 6.412], [2.857, 3.685, 11.082], [8.103, 10.324, 13.253], [9.738, 0.863, 8.542], [0.454, 5.972, 12.274], [5.798, 6.813, 6.825], [8.873, 5.686, 10.052], [4.536, 1.378, 8.649], [9.944, 0.983, 6.942], [3.575, 8.362, 7.274], [8.307, 7.117, 10.585], [6.461, 5.6, 5.996], [1.032, 0.324, 13.23], [6.073, 9.755, 6.667], [3.484, 0.405, 15.323], [9.519, 5.755, 8.561], [6.605, 8.215, 6.515], [3.15, 3.108, 7.032], [6.627, 10.364, 8.083], [1.504, 2.949, 8.961], [10.481, 7.232, 6.67], [4.624, 1.391, 22.14], [4.728, 10.294, 18.11], [1.122, 8.112, 23.53], [1.119, 9.366, 21.947], [7.688, 2.812, 15.15], [6.37, 5.528, 22.43], [9.821, 0.038, 20.297], [1.124, 6.641, 22.142], [6.37, 4.153, 23.9], [8.118, 9.368, 21.947], [9.871, 5.53, 22.43], [4.623, 2.861, 23.532], [10.01, 2.793, 19.725], [2.889, 6.53, 18.51], [6.373, 6.478, 18.453], [9.82, 5.243, 20.418], [8.121, 6.644, 22.14], [6.554, 5.164, 16.713], [8.49, 5.283, 18.337], [1.125, 4.115, 21.95], [6.375, 7.969, 20.055], [6.356, 0.01, 20.152], [3.951, 9.393, 16.487], [1.182, 9.566, 19.805], [1.181, 4.022, 19.911], [2.873, 1.713, 23.958], [2.871, 4.154, 23.908], [4.958, 2.722, 17.909], [8.074, 3.852, 19.872], [9.867, 1.714, 23.957], [2.873, 6.965, 23.958], [6.432, 5.234, 20.096], [7.649, 7.314, 14.832], [4.621, 9.129, 19.826], [2.381, 8.125, 17.085], [6.371, 9.405, 23.905], [8.122, 1.396, 22.131], [4.622, 6.643, 22.138], [7.785, 7.87, 17.995], [9.869, 0.278, 22.431], [4.533, 3.74, 19.679], [6.37, 6.962, 23.957], [9.871, 6.964, 23.956], [4.628, 9.367, 21.945], [4.619, 4.116, 21.949], [2.871, 0.279, 22.43], [2.932, 10.472, 20.352], [2.72, 2.88, 19.607], [1.12, 1.391, 22.147], [6.266, 1.324, 18.447], [4.623, 8.112, 23.53], [7.92, 2.642, 18.13], [2.872, 9.405, 23.899], [8.121, 2.862, 23.526], [8.306, 4.057, 16.547], [2.896, 5.352, 20.287], [8.121, 4.12, 21.944], [6.376, 1.711, 23.955], [8.121, 8.113, 23.531], [9.87, 4.156, 23.901], [6.374, 0.276, 22.429], [1.017, 5.558, 18.46], [8.234, 0.01, 18.186], [9.837, 1.387, 18.287], [8.112, 9.137, 19.739], [2.41, 5.734, 16.135], [1.121, 2.864, 23.534], [10.2, 2.849, 16.84], [2.872, 5.526, 22.435], [9.866, 9.406, 23.902], [0.226, 7.388, 15.833], [5.46, 8.666, 15.504], [7.586, 9.175, 16.225], [3.341, 5.281, 12.281], [8.812, 9.784, 14.573], [9.892, 6.384, 18.936], [7.47, 9.017, 12.355], [9.382, 6.833, 14.692], [2.697, 8.064, 19.759], [4.594, 4.416, 15.993], [4.001, 1.453, 12.861], [10.014, 8.096, 19.5], [9.485, 5.072, 15.319], [4.755, 5.622, 14.083], [5.812, 7.448, 13.752], [0.898, 0.208, 18.199], [4.704, 7.699, 18.143], [0.967, 4.048, 15.347], [6.322, 2.687, 20.08], [5.191, 2.426, 14.903], [1.735, 8.838, 12.684], [4.409, 5.214, 18.21]]}, "structure_after_r2SCAN": {"cell_angstrom": [10.5, 10.5, 29.0], "elements": "O O O O O O O O O O Si O O Si O Si O Si Si Si O O Si O Si Si O O O O O O O O O Si Si Si Si O O O O Si Si Si Si O O O O O O Si O Si Si Si O Si Si O O O Si O O O O O O O O O Hf O O Hf O O O O Hf Hf O Hf Hf O O O O O O O Hf Hf Hf O O O Hf O O O O Hf O O O O O Hf Hf O O O O Hf O O O Hf Hf O O Hf Hf O O O Hf O Hf O O Hf Hf O Hf O Hf O O O Sm Sm O Ga O Ga O Sm O O O O Sm O O Sm O O Sm O", "tags": "11111101011001100110110011000111111010000000110010101101010001010100000021221212222211112112111112211221111222121222221121212211222221111121221111111111111111111111", "positions_angstrom": [[1.034, 4.999, 13.195], [6.67, 0.703, 13.537], [8.317, 9.685, 9.842], [2.722, 0.831, 10.502], [9.907, 5.226, 11.106], [10.112, 7.266, 12.858], [4.453, 9.65, 6.804], [0.154, 10.226, 10.88], [8.537, 1.467, 6.355], [6.384, 0.858, 16.129], [1.633, 7.408, 15.625], [7.376, 3.233, 5.042], [0.946, 4.693, 7.044], [3.525, 1.79, 14.231], [5.461, 0.394, 10.7], [6.876, 3.673, 8.966], [5.668, 2.308, 6.567], [3.996, 0.353, 11.452], [2.042, 2.363, 10.398], [7.638, 4.477, 6.083], [7.557, 4.666, 10.033], [6.996, 2.106, 9.42], [7.037, 1.801, 5.827], [3.736, 7.984, 8.863], [0.072, 0.964, 12.019], [9.828, 10.076, 9.498], [4.227, 7.091, 6.456], [0.634, 2.072, 6.635], [2.06, 8.692, 6.937], [1.674, 6.725, 11.446], [2.639, 3.117, 14.515], [2.441, 8.164, 14.453], [8.964, 1.029, 12.287], [0.655, 2.275, 11.287], [6.049, 8.383, 10.198], [10.15, 5.696, 7.068], [7.564, 8.56, 10.679], [1.544, 3.213, 7.373], [5.978, 0.838, 9.214], [6.539, 0.26, 5.45], [0.088, 8.867, 8.77], [5.784, 6.479, 8.433], [7.687, 3.846, 7.581], [4.573, 2.698, 7.693], [6.427, 1.725, 14.777], [4.99, 7.259, 9.65], [0.469, 8.68, 7.188], [9.09, 5.178, 5.942], [4.628, 6.462, 10.983], [5.279, 3.87, 8.608], [3.804, 9.342, 12.028], [10.352, 9.984, 6.412], [3.112, 3.39, 10.934], [8.065, 10.452, 13.11], [9.738, 0.863, 8.542], [0.379, 6.023, 12.127], [5.798, 6.813, 6.825], [8.821, 5.691, 10.016], [4.536, 1.378, 8.649], [9.944, 0.983, 6.942], [3.575, 8.362, 7.274], [8.297, 7.14, 10.524], [6.461, 5.6, 5.996], [0.964, 0.388, 13.187], [6.073, 9.755, 6.667], [3.224, 0.548, 15.202], [9.519, 5.755, 8.561], [6.605, 8.215, 6.515], [3.15, 3.108, 7.032], [6.627, 10.364, 8.083], [1.504, 2.949, 8.961], [10.481, 7.232, 6.67], [4.435, 1.483, 21.837], [4.554, 10.364, 17.824], [0.933, 8.204, 23.227], [0.93, 9.458, 21.644], [7.459, 2.93, 14.858], [6.182, 5.619, 22.126], [9.64, 0.126, 19.998], [0.935, 6.732, 21.839], [6.181, 4.245, 23.597], [7.929, 9.46, 21.644], [9.682, 5.621, 22.127], [4.435, 2.952, 23.228], [9.802, 2.872, 19.469], [2.715, 6.605, 18.249], [6.181, 6.558, 18.211], [9.652, 5.361, 20.116], [7.932, 6.735, 21.836], [6.422, 5.308, 16.468], [8.335, 5.31, 18.059], [0.936, 4.206, 21.647], [6.168, 8.063, 19.752], [6.168, 0.099, 19.887], [3.711, 9.454, 16.219], [1.009, 9.641, 19.486], [0.964, 4.102, 19.612], [2.684, 1.805, 23.654], [2.682, 4.246, 23.605], [4.755, 2.804, 17.657], [7.885, 3.919, 19.587], [9.678, 1.806, 23.654], [2.684, 7.056, 23.654], [6.278, 5.331, 19.838], [7.451, 7.43, 14.456], [4.422, 9.222, 19.534], [2.073, 8.286, 16.949], [6.182, 9.496, 23.602], [7.933, 1.488, 21.828], [4.433, 6.734, 21.835], [7.688, 7.878, 17.778], [9.68, 0.37, 22.127], [4.33, 3.806, 19.417], [6.181, 7.054, 23.654], [9.682, 7.056, 23.653], [4.439, 9.459, 21.642], [4.43, 4.207, 21.646], [2.682, 0.37, 22.127], [2.741, 10.568, 20.04], [2.51, 2.977, 19.291], [0.932, 1.483, 21.844], [6.06, 1.396, 18.185], [4.434, 8.204, 23.226], [7.706, 2.705, 17.859], [2.683, 9.497, 23.596], [7.933, 2.954, 23.223], [8.112, 4.126, 16.274], [2.663, 5.439, 19.997], [7.933, 4.212, 21.641], [6.187, 1.803, 23.651], [7.932, 8.204, 23.228], [9.681, 4.248, 23.598], [6.185, 0.367, 22.126], [0.817, 5.594, 18.108], [8.023, 0.071, 17.944], [9.617, 1.443, 18.041], [7.944, 9.209, 19.466], [2.368, 5.94, 16.002], [0.933, 2.956, 23.231], [9.97, 2.94, 16.626], [2.684, 5.618, 22.131], [9.678, 9.497, 23.599], [0.04, 7.304, 15.608], [5.214, 8.822, 15.187], [7.365, 9.219, 15.954], [3.23, 5.12, 12.168], [8.788, 9.919, 14.421], [9.699, 6.475, 18.604], [7.518, 9.143, 12.206], [9.164, 6.895, 14.402], [2.549, 8.144, 19.502], [4.46, 4.539, 15.755], [3.869, 1.36, 12.724], [9.873, 8.176, 19.215], [9.232, 5.119, 14.987], [4.604, 5.749, 13.859], [5.487, 7.668, 13.262], [0.688, 0.296, 17.897], [4.506, 7.781, 17.805], [0.82, 4.228, 15.314], [6.127, 2.775, 19.817], [4.987, 2.478, 14.651], [1.627, 8.875, 12.448], [4.277, 5.318, 18.018]]}, "notes_on_the_results": {"known_limit": "Where our DFT code holds a lanthanide's 4f shell in the core, it uses pslibrary's PAW files with an added f projector. That projector was set by agreement with VASP, so a repeat in VASP isn't wholly independent. "}, "run_times": ["melt and quench of 2 cells with the learned potential PET-MAD, 64 runs (164 atoms): 3,313 to 5,301 s each on 4 vCPUs (AMD EPYC, Intel Xeon).", "r²SCAN relaxation in our DFT code, 128 runs (164 atoms): 157 to 1,051 s each on 16 vCPUs (AMD EPYC, Intel Xeon).", "HSE06 single point in our DFT code, 4 runs (164 atoms): 526 to 1,251 s each on 16 vCPUs (AMD EPYC, Intel Xeon)."]}